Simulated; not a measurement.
{"formula": "CsRbZn2As2", "space_group": "P-3m1", "property": "refractive index and optical absorption", "method": {"name": "r²SCAN+rVV10 by independent particles, moved to HSE06's gap, without excitons, local fields, phonons or spin–orbit coupling", "program": "dft", "known_error": "In our tests on 54 crystals with direct gaps over 1.2 eV, it missed the refractive index measured below the gap by 3% on average, while Abbe numbers were about a quarter too high, and absorption near the edge was often only half the measured."}, "notes": ["The onsets share the error of HSE06's gap. In our tests on 150 semiconductors to which it gave 1 to 4 eV, HSE06 missed the measured gap by 0.3 eV on average, and was up to about 1 eV too narrow in ionic ones."], "caution": "Some of these results are doubtful; see the notes after them.", "values": {"refractive_index_at_long_wavelengths": 2.82, "electronic_permittivity": 7.93, "refractive_index_at_589_nm": 3.15, "refractive_index_at_589_nm_by_polarisation": {"across c": 3.47, "along c": 2.44}, "birefringence_at_long_wavelengths": 0.811, "birefringence_at_589_nm": 1.03, "abbe_number": null, "onset_of_direct_absorption_at_1_per_μm_eV": 1.14, "onset_above_band_gap_eV": 0.03, "onset_of_direct_absorption_at_10_per_μm_eV": 1.88, "direct_absorption_at_589_nm_per_μm": 15, "efficiency_of_an_ideal_solar_cell_0.5_μm_thick_by_direct_absorption_percent": 31.6}, "structure": {"cell": {"a": 4.22, "c": 11.251}, "sites": [["Cs", "1a", 0, 0, 0], ["Rb", "1b", 0, 0, 0.5], ["Zn", "2d", "1/3", "2/3", 0.26], ["As", "2d", "1/3", "2/3", 0.7407]], "relaxed_in": "r²SCAN+rVV10", "starting_structure": "a calculated one from the Alexandria database"}, "ground_state": {"method": "r²SCAN+rVV10", "program": "dft", "energy_above_hull_meV_per_atom": 2, "magnetic_order": "none"}, "notes_on_the_results": {"notes": ["Every transition is moved up by 0.35 eV, which makes the least direct gap 1.11 eV, as in HSE06. That is also its band gap.", "The transition across r²SCAN+rVV10's least direct gap, at Γ, is allowed: its Kane energy 2|p|²/m is 6.96 eV, as a mean over polarisations (10 across c and 0.00 along c). That is summed over the 2 transitions within about 0.03 eV of the lowest.", "Some polarisation reaches 1 per μm at 1.13 eV, and at 2.35 eV all of them do, a spread of 1.22 eV. By axis, it is first reached at 1.13 eV across c and 2.35 eV along c.", "Up to 8 eV, the mean ε₂, smoothed by 0.1 eV, has peaks of 9.1 at 3.7 eV and 9.8 at 4.4 eV.", "Light of 589 nm lies above the direct gap, so the index there is the real part of a complex one, which we haven't tested and which can change fast with the wavelength. The mean index doesn't rise from 656 nm to 486, where it is 3.37 and 3.05, so it has no Abbe number.", "Sunlight (AM1.5G) offers 43.9 mA/cm² above the band gap of 1.11 eV, of which a film 500 nm thick on a mirror, with no reflection at its front, absorbs 41.9. With only the radiative loss of a perfect absorber with that gap, a film's efficiency would be 31.6%.", "Spin–orbit coupling, which is left out, narrows the band gap by 0.08 eV, and may move the onsets by as much.", "The remaining notes are on the crystal's structure and ground state.", "At its size, the gap in r²SCAN+rVV10 is typically 20 to 40% too narrow, by our tests, and can be under half the real one."]}, "run_times": {"this_property": ["HSE06 single point with band energies (6 atoms, 144 k-points, bands at 2 k-points): 19 s on 16 vCPUs (AMD EPYC).", "r²SCAN+rVV10 single point with independent-particle optics (6 atoms, 243 k-points, 68 bands, k·p interpolation between the k-points): 25 s on 4 vCPUs (AMD EPYC).", "r²SCAN+rVV10 single point with independent-particle optics (6 atoms, 243 k-points, 1 k-point for the optics, 11 empty bands): 13 s on 4 vCPUs (AMD EPYC).", "Together these used 7.6 vCPU-minutes."]}}